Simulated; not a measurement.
{"formula": "AgBiPtS3", "space_group": "P2_12_12_1", "property": "refractive index and optical absorption", "method": {"name": "r²SCAN with spin–orbit coupling, by independent particles, with the shift that would give HSE06's gap without the coupling, and without excitons, local fields or phonons", "program": "dft", "known_error": "In our tests it missed 15 measured gaps of compounds of Tl, Pb or Bi by 0.4 eV on average, mostly too low, and eight refractive indices were 4% too high."}, "notes": ["Each transition is smeared by 0.1 eV, which limits how well an onset is placed.", "The onsets share the error of HSE06's gap. In our tests on nine compounds of Pd, Pt or Ir without moments, none an oxide, fluoride or chloride, HSE06 missed the measured gap by 0.3 eV on average, either way.", "The remaining notes are on the crystal's structure and ground state.", "r²SCAN puts Cu's and Ag's filled d levels too high, so such a compound's gap is typically 0.6 to 1.1 eV too narrow, and can close.", "With spin–orbit coupling a gap in r²SCAN is usually too narrow, so it needn't be nearer the real one than the gap without."], "caution": "Some of these results are doubtful; see the notes after them.", "values": {"refractive_index_at_long_wavelengths": 3.48, "electronic_permittivity": 12.1, "refractive_index_at_589_nm": 4.14, "refractive_index_at_589_nm_by_polarisation": {"along a": 3.93, "along b": 4.21, "along c": 4.3}, "birefringence_at_long_wavelengths": 0.351, "birefringence_at_589_nm": 0.368, "abbe_number": null, "onset_of_direct_absorption_at_1_per_μm_eV": 1.34, "onset_above_band_gap_eV": 0.1, "onset_of_direct_absorption_at_10_per_μm_eV": 1.8, "direct_absorption_at_589_nm_per_μm": 23, "efficiency_of_an_ideal_solar_cell_0.5_μm_thick_by_direct_absorption_percent": 30.2}, "structure": {"cell": {"a": 4.796, "b": 8.052, "c": 13.627}, "sites": [["Ag", "4a", 0.0392, 0.1691, 0.4453], ["Bi", "4a", 0.0677, 0.1635, 0.1279], ["Pt", "4a", 0.0124, 0.5986, 0.7445], ["S", "4a", 0.1961, 0.1076, 0.9127], ["S", "4a", 0.2306, 0.3437, 0.7115], ["S", "4a", 0.1995, 0.5758, 0.9005]], "relaxed_in": "r²SCAN", "starting_structure": "a calculated one from the Open Quantum Materials Database"}, "ground_state": {"method": "r²SCAN", "program": "dft", "energy_above_hull_meV_per_atom": 12, "magnetic_order": "none"}, "notes_on_the_results": {"notes": ["Every transition is moved up by 0.55 eV, which without the coupling would make the least direct gap 1.51 eV, as in HSE06. The coupling narrows r²SCAN's least direct gap by 0.27 eV, to 0.69 eV, which the shift makes 1.24 eV. It narrows r²SCAN's band gap by 0.25 eV, and the same change turns the 1.49 eV in HSE06 into 1.24 eV.", "Some polarisation reaches 1 per μm at 1.26 eV, and at 1.45 eV all of them do, a spread of 0.19 eV. By axis, it is first reached at 1.34 eV along a, 1.26 eV along b and 1.45 eV along c.", "Up to 8 eV, the mean ε₂, smoothed by 0.1 eV, has a peak of 13 at 3.0 eV.", "Light of 589 nm lies above the direct gap, so the index there is the real part of a complex one, which we haven't tested and which can change fast with the wavelength. The mean index doesn't rise from 656 nm to 486, where it is 4.44 and 3.90, so it has no Abbe number.", "Sunlight (AM1.5G) offers 38.1 mA/cm² above the band gap of 1.24 eV, of which a film 500 nm thick on a mirror, with no reflection at its front, absorbs 34.8. With only the radiative loss of a perfect absorber with that gap, a film's efficiency would be 30.2%.", "Without the coupling, by the same functional and shift, absorption would reach 1 per μm at 1.60 eV, which is 0.11 eV above its band gap of 1.49 eV; the spread between polarisations would be 0.16 eV; at 589 nm the absorption would be 21 per μm and the index 4.43; a film's efficiency would be 28.5%.", "The coupling could be strong enough here to have inverted the bands, which this crystal's symmetry wouldn't show. If it has, this isn't an ordinary insulator's spectrum.", "The remaining notes are on the crystal's structure and ground state.", "The crystal's relaxation moved far from the starting structure.", "The ground state's band edges weren't searched for again with spin–orbit coupling, so its gap with that may be too wide."]}, "run_times": {"this_property": ["r²SCAN single point (24 atoms, 24 k-points): 20 s on 4 vCPUs (AMD EPYC).", "HSE06 single point with band energies (24 atoms, 30 k-points, bands at 11 k-points): 86 s on 32 vCPUs (AMD EPYC).", "r²SCAN+SOC single point with band energies (24 atoms, 30 k-points, with a search for the band edges over many further k-points): 53 s on 16 vCPUs (AMD EPYC).", "r²SCAN+SOC ground state and band symmetries (24 atoms, 48 k-points): 4.8 min on 16 vCPUs (AMD EPYC).", "r²SCAN+SOC single point with independent-particle optics (24 atoms, 72 k-points, 576-point k-mesh for the optics, 518 bands): 17 min on 16 vCPUs (AMD EPYC).", "r²SCAN single point with independent-particle optics (24 atoms, 72 k-points, 576-point k-mesh for the optics, 259 bands): 2.8 min on 16 vCPUs (AMD EPYC).", "r²SCAN single point with independent-particle optics (24 atoms, 60 k-points, 30-point k-mesh for the optics, 259 bands, k·p interpolation between the k-points): 2.6 min on 4 vCPUs (AMD EPYC).", "Together these used 7.7 vCPU-hours."]}}